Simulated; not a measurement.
{"formula": "C14H6CuN7", "space_group": "C222_1", "property": "orbital make-up of the electronic states", "method": {"name": "r²SCAN+rVV10, with Löwdin's projections of the states", "program": "our DFT code", "known_error": "In our tests on 61 crystals, our DFT code and VASP agreed within 0.05 eV on a centre and 1 point on a share nine times in ten, but another choice of orbitals often changes a share by 10 to 60% of itself, and typically moves a centre by 0.1 eV, or by 0.3 for an early metal's d and 0.7 for a metal's p."}, "notes": ["Our DFT code projects the states on free atoms' orbitals, made orthogonal by Löwdin's method, and our own script averages over energy, so counts and shares are approximate.", "A shell's centre is the mean energy of the middle 80% of its filled states, over all its element's atoms, and its marks are the means around their 10% and 90% points. Its count includes its share of the bonds, so a formally empty shell has one too.", "What a shell has below the lowest energy that is counted, as in the 2s bands of N, O and F, is left out, so its count can be short.", "Energies are from the valence-band top, and states are counted down to −12 eV. A shell may have gaps between its marks, so its centre is a mean and needn't be a level. Weight in a distant band can pull a mark far out, and the centre too.", "The shares of the highest filled and the lowest empty state are means over any states that are degenerate with them. Those within 0.3 eV can differ, since a flatter band nearby can outweigh that state.", "The rest of the states lies in shells that aren't named, such as most elements' outer s, or in no orbital, as between the atoms. Most metals' empty p shells aren't projected on, so their neighbours' counts and shares take in part of that weight.", "The remaining notes are on the crystal's structure and ground state.", "The gap in r²SCAN+rVV10 is typically 20 to 30% too narrow, by our tests."], "values": {"filled_shells": {"Cu 3d": {"electrons_per_atom": 9.6, "centre_eV": -0.6, "lower_mark_eV": -4.0, "upper_mark_eV": 0.0}, "C 2p": {"electrons_per_atom": 2.4, "centre_eV": -5.54, "lower_mark_eV": -8.6, "upper_mark_eV": -2.3}, "N 2p": {"electrons_per_atom": 3.6, "centre_eV": -4.39, "lower_mark_eV": -6.8, "upper_mark_eV": -2.6}, "H 1s": {"electrons_per_atom": 0.6, "centre_eV": -5.86, "lower_mark_eV": -7.8, "upper_mark_eV": -3.5}}, "shares_within_0.3_eV_of_the_valence_band_top_percent": {"Cu 3d": 78, "C 2p": 8, "N 2p": 7, "the rest": 7}, "shares_within_0.3_eV_of_the_conduction_band_bottom_percent": {"C 2p": 57, "N 2p": 37, "Cu 3d": 3, "the rest": 3}, "shares_of_the_highest_filled_state_percent": {"Cu 3d": 70, "C 2p": 13, "N 2p": 10, "the rest": 7}, "shares_of_the_lowest_empty_state_percent": {"C 2p": 58, "N 2p": 35, "Cu 3d": 3, "the rest": 3}}, "structure": {"cell": {"a": 4.765, "b": 19.667, "c": 15.524}, "sites": [["Cu", "4a", 0.1996, 0, 0], ["C", "4b", 0, 0.014, 0.25], ["C", "4b", 0, 0.9427, 0.25], ["C", "8c", 0.1061, 0.1252, 0.2816], ["C", "8c", 0.1194, 0.4641, 0.8582], ["C", "8c", 0.1165, 0.3305, 0.0811], ["C", "8c", 0.1883, 0.1192, 0.5504], ["C", "8c", 0.1725, 0.0565, 0.3007], ["C", "8c", 0.2334, 0.1807, 0.3228], ["N", "4b", 0, 0.8838, 0.25], ["N", "8c", 0.0335, 0.0782, 0.5268], ["N", "8c", 0.0588, 0.4795, 0.5949], ["N", "8c", 0.1545, 0.2761, 0.8603], ["H", "8c", -0.0516, 0.3551, 0.1174], ["H", "8c", 0.0257, 0.3032, 0.0266], ["H", "8c", 0.2721, 0.205, 0.6228]], "relaxed_in": "r²SCAN+rVV10", "starting_structure": "a measured one from the Crystallography Open Database"}, "ground_state": {"method": "r²SCAN+rVV10", "program": "our DFT code", "energy_above_hull_meV_per_atom": 352, "magnetic_order": "none"}, "notes_on_the_results": {"notes": ["The remaining notes are on the crystal's structure and ground state.", "Its volume ends 7% smaller than in the measured structure from which it began. The calculation leaves out thermal and zero-point expansion."]}, "run_times": {"this_property": ["Our DFT code, r²SCAN+rVV10 single point with density of states (56 atoms, 108 k-points, 576-point k-mesh for the density of states): 5.0 min on 16 vCPUs (AMD EPYC)."]}}